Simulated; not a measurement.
{"series": "H that takes the H off one passivated site (at H111, a dangling bond on Si, backed by two Si and one O) in a stack of SiO₂ on strained Si₀.₇₅Ge₀.₂₅(001), by that H", "what_changes": "that H", "about": "These values are gathered from the members' own records, and the series may have further members that aren't given here. A pair of members is compared in the methods that have both. The methods disagree on it if two put it in opposite orders, each by more than any stated margin, and it's otherwise too close to tell if one is within that margin. Signs are counted likewise. A percentage is null where the mean size is within the margin. Agreement between methods doesn't show that they're right.", "quantities": [{"quantity": "the barrier from the start, in eV", "methods_and_checks": ["Plane-wave PAW DFT, with waves that fade out about a cutoff of 510 eV and end at 561, the one k-point (¼, ¼, ¼) and 0.01 eV of Gaussian smearing. A learned potential proposed each route, and r²SCAN and HSE06 each relaxed its ends and its elastic band, unless a member's note says otherwise. The other hybrids are single points on HSE06's path, and the other functionals on r²SCAN's. Each member has its own lowest route, so the partner atoms can differ, as well as what the series changes. A route has a start and an end. Each is this route's own local minimum, with the reactants or the products side by side, and their lowest form can lie well under it. A site alone was relaxed once from the clean stack's structure, with no search for lower forms. Against 10 measured activation energies of H₂'s reaction with dangling bonds and of the H's loss, with zero-point terms, HSE06 was 0.35 eV off on average (16% of their size). That missed our marks, but beat predicting no change between like cases. The others' mean misses were: HISS 0.36 eV (17%), r²SCAN 0.39 eV (18%). At the Si and Ge of a channel, its barriers counted from H₂ in the gas were on average 0.33 eV too low (21%), and its energies to free an H atom 0.48 eV too high (18%). Some of the measured barriers count from H₂ dissolved in the oxide, which could move that first error by 0.1 eV (6%) either way. Those are all in Si, SiGe, SiC or SiO₂, and no other material's, passivant's or step's energy was checked. On SiO₂ on strained Si₀.₇₅Ge₀.₂₅(001): The disorder of so small a cell leaves a built-in field of about 0.5 V/nm in the film, in HSE06, which shifts its levels with depth. The alloy's order has two planes of pure Si and two of half Ge in turn, which a trend with depth will follow. The three planes beside interface 2 have no Ge."], "members": [{"member": "H in a bond of the channel, with the charge +1", "note": "The step is Si–H + H in a bond of the channel → bare Si + H₂, in a cell of charge +1. In HSE06 and r²SCAN the end's H₂ is stretched, so it is bound to the site and not free.", "HSE06": 1.1, "HISS": 1.36, "r²SCAN": 0.99}, {"member": "H in a bond of the channel, with the charge −1", "note": "The step is Si–H + H in a bond of the channel → bare Si + H₂, in a cell of charge −1. In HSE06 and r²SCAN H210 starts on Si12 alone, and not midway in a bond. In r²SCAN another route's end, with the products placed otherwise, lies 0.18 eV under this one's, so the barrier from there is that much higher.", "HSE06": 1.05, "HISS": 1.22, "r²SCAN": 0.95}], "agreement": {"margin": 0.05, "all methods": {"on_each_member's_sign": {"agree": 2, "disagree": 0}, "on_each_pair's_order": {"agree": 0, "disagree": 0, "too_close_to_tell": 1}}, "HISS against HSE06": {"on_each_member's_sign": {"agree": 2, "disagree": 0}, "on_each_pair's_order": {"agree": 0, "disagree": 0, "too_close_to_tell": 1}, "mean_difference": 0.215, "mean_absolute_difference_as_percent_of_the_mean_size": 20.0, "mean_absolute_difference_in_changes_between_members_as_percent_of_their_mean_size": 180.0}, "r²SCAN against HSE06": {"on_each_member's_sign": {"agree": 2, "disagree": 0}, "on_each_pair's_order": {"agree": 0, "disagree": 0, "too_close_to_tell": 1}, "mean_difference": -0.105, "mean_absolute_difference_as_percent_of_the_mean_size": 9.8, "mean_absolute_difference_in_changes_between_members_as_percent_of_their_mean_size": 20.0}}}, {"quantity": "the reverse barrier, in eV", "methods_and_checks": ["Plane-wave PAW DFT, with waves that fade out about a cutoff of 510 eV and end at 561, the one k-point (¼, ¼, ¼) and 0.01 eV of Gaussian smearing. A learned potential proposed each route, and r²SCAN and HSE06 each relaxed its ends and its elastic band, unless a member's note says otherwise. The other hybrids are single points on HSE06's path, and the other functionals on r²SCAN's. Each member has its own lowest route, so the partner atoms can differ, as well as what the series changes. A route has a start and an end. Each is this route's own local minimum, with the reactants or the products side by side, and their lowest form can lie well under it. A site alone was relaxed once from the clean stack's structure, with no search for lower forms. Against 10 measured activation energies of H₂'s reaction with dangling bonds and of the H's loss, with zero-point terms, HSE06 was 0.35 eV off on average (16% of their size). That missed our marks, but beat predicting no change between like cases. The others' mean misses were: HISS 0.36 eV (17%), r²SCAN 0.39 eV (18%). At the Si and Ge of a channel, its barriers counted from H₂ in the gas were on average 0.33 eV too low (21%), and its energies to free an H atom 0.48 eV too high (18%). Some of the measured barriers count from H₂ dissolved in the oxide, which could move that first error by 0.1 eV (6%) either way. Those are all in Si, SiGe, SiC or SiO₂, and no other material's, passivant's or step's energy was checked. On SiO₂ on strained Si₀.₇₅Ge₀.₂₅(001): The disorder of so small a cell leaves a built-in field of about 0.5 V/nm in the film, in HSE06, which shifts its levels with depth. The alloy's order has two planes of pure Si and two of half Ge in turn, which a trend with depth will follow. The three planes beside interface 2 have no Ge."], "members": [{"member": "H in a bond of the channel, with the charge +1", "note": "The step is Si–H + H in a bond of the channel → bare Si + H₂, in a cell of charge +1. In HSE06 and r²SCAN the end's H₂ is stretched, so it is bound to the site and not free.", "HSE06": 0.73, "HISS": 0.91, "r²SCAN": 0.57}, {"member": "H in a bond of the channel, with the charge −1", "note": "The step is Si–H + H in a bond of the channel → bare Si + H₂, in a cell of charge −1. In HSE06 and r²SCAN H210 starts on Si12 alone, and not midway in a bond. In r²SCAN another route's end, with the products placed otherwise, lies 0.18 eV under this one's, so the barrier from there is that much higher.", "HSE06": 0.19, "HISS": 0.26, "r²SCAN": 0.14}], "agreement": {"margin": 0.05, "all methods": {"on_each_member's_sign": {"agree": 2, "disagree": 0}, "on_each_pair's_order": {"agree": 1, "disagree": 0}}, "HISS against HSE06": {"on_each_member's_sign": {"agree": 2, "disagree": 0}, "on_each_pair's_order": {"agree": 1, "disagree": 0}, "mean_difference": 0.125, "mean_absolute_difference_as_percent_of_the_mean_size": 27.2, "mean_absolute_difference_in_changes_between_members_as_percent_of_their_mean_size": 20.4}, "r²SCAN against HSE06": {"on_each_member's_sign": {"agree": 2, "disagree": 0}, "on_each_pair's_order": {"agree": 1, "disagree": 0}, "mean_difference": -0.105, "mean_absolute_difference_as_percent_of_the_mean_size": 22.8, "mean_absolute_difference_in_changes_between_members_as_percent_of_their_mean_size": 20.4}}}, {"quantity": "the reaction energy, in eV", "methods_and_checks": ["Plane-wave PAW DFT, with waves that fade out about a cutoff of 510 eV and end at 561, the one k-point (¼, ¼, ¼) and 0.01 eV of Gaussian smearing. A learned potential proposed each route, and r²SCAN and HSE06 each relaxed its ends and its elastic band, unless a member's note says otherwise. The other hybrids are single points on HSE06's path, and the other functionals on r²SCAN's. Each member has its own lowest route, so the partner atoms can differ, as well as what the series changes. A route has a start and an end. Each is this route's own local minimum, with the reactants or the products side by side, and their lowest form can lie well under it. A site alone was relaxed once from the clean stack's structure, with no search for lower forms. Against 10 measured activation energies of H₂'s reaction with dangling bonds and of the H's loss, with zero-point terms, HSE06 was 0.35 eV off on average (16% of their size). That missed our marks, but beat predicting no change between like cases. The others' mean misses were: HISS 0.36 eV (17%), r²SCAN 0.39 eV (18%). At the Si and Ge of a channel, its barriers counted from H₂ in the gas were on average 0.33 eV too low (21%), and its energies to free an H atom 0.48 eV too high (18%). Some of the measured barriers count from H₂ dissolved in the oxide, which could move that first error by 0.1 eV (6%) either way. Those are all in Si, SiGe, SiC or SiO₂, and no other material's, passivant's or step's energy was checked. On SiO₂ on strained Si₀.₇₅Ge₀.₂₅(001): The disorder of so small a cell leaves a built-in field of about 0.5 V/nm in the film, in HSE06, which shifts its levels with depth. The alloy's order has two planes of pure Si and two of half Ge in turn, which a trend with depth will follow. The three planes beside interface 2 have no Ge."], "members": [{"member": "H in a bond of the channel, with the charge +1", "note": "The step is Si–H + H in a bond of the channel → bare Si + H₂, in a cell of charge +1. In HSE06 and r²SCAN the end's H₂ is stretched, so it is bound to the site and not free.", "HSE06": 0.37, "HISS": 0.45, "r²SCAN": 0.43}, {"member": "H in a bond of the channel, with the charge −1", "note": "The step is Si–H + H in a bond of the channel → bare Si + H₂, in a cell of charge −1. In HSE06 and r²SCAN H210 starts on Si12 alone, and not midway in a bond. In r²SCAN another route's end, with the products placed otherwise, lies 0.18 eV under this one's, so the barrier from there is that much higher.", "HSE06": 0.86, "HISS": 0.96, "r²SCAN": 0.81}], "agreement": {"margin": 0.05, "all methods": {"on_each_member's_sign": {"agree": 2, "disagree": 0}, "on_each_pair's_order": {"agree": 1, "disagree": 0}}, "HISS against HSE06": {"on_each_member's_sign": {"agree": 2, "disagree": 0}, "on_each_pair's_order": {"agree": 1, "disagree": 0}, "mean_difference": 0.09, "mean_absolute_difference_as_percent_of_the_mean_size": 14.6, "mean_absolute_difference_in_changes_between_members_as_percent_of_their_mean_size": 4.1}, "r²SCAN against HSE06": {"on_each_member's_sign": {"agree": 2, "disagree": 0}, "on_each_pair's_order": {"agree": 1, "disagree": 0}, "mean_difference": 0.005, "mean_absolute_difference_as_percent_of_the_mean_size": 8.9, "mean_absolute_difference_in_changes_between_members_as_percent_of_their_mean_size": 22.4}}}]}